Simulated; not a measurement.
{"property": "adsorption energy", "adsorbate": "F2", "adsorbate_name": "fluorine", "adsorbate_formula": "F2", "surface": "bare anatase TiO₂(101)", "series": ["Adsorption of the halogens on bare anatase TiO₂(101), changing the halogen", "Adsorption of fluorinating gases on bare anatase TiO₂(101), changing the gas", "Adsorption of F2 on bare oxides, changing the oxide"], "definition": "The energy of the slab with one adsorbate, less those of the relaxed clean slab and the free adsorbate, so that a negative one means binding. It has no zero-point, thermal or spin–orbit term.", "method": "Plane-wave PAW DFT, with a dipole correction and Gaussian smearing of 0.01 eV, extrapolated to none. r²SCAN+rVV10 relaxed the slabs at a cutoff of 570 eV with the Γ point. rev-vdW-DF2, RPBE-D3, HSE06-D3 and ωB97M-V are self-consistent single points on those structures, at 510 eV (570 for ωB97M-V). D3 is the dftd3 library's, with zero damping for RPBE and Becke–Johnson damping for HSE06. The free adsorbate is in a box, at Γ. The DFT code's cutoffs are the middle of a smooth edge, and its single points have its search for lower electronic states. The slab's runs have no spin, and that with the adsorbate was tested for a magnetic state.", "slab": "The slab was cut from the bulk crystal, with 4 corrugated layers, of which the lowest is held. Its back is bare and relaxed. Its cell has 96 O and 48 Ti, and one adsorbate on one side, which is 0.86 per nm².", "search": "The learned potential PET-MAD with D3 proposed poses from 80 starts and 24 further moves, and a second search proposed other sites for a product. DFT took a few steps in 11 trials, and went on to relax 4. The search was for the whole molecule, and didn't look for its reactions, whose products may lie much lower. Starts were put in contact, so a barrier may lie between the gas and a structure here.", "known_errors": "Against 25 measured energies of small molecules on bare MgO, TiO₂ and ZnO, r²SCAN+rVV10 passed our check. It missed them by 0.12 eV on average (20% of their mean), always binding too strongly, and changes between like cases by 0.08 eV (23%). The other methods' errors in the energies were 9% in rev-vdW-DF2, 17% in RPBE-D3, 24% in HSE06-D3 and 19% in ωB97M-V. None of those adsorbates had F, so this case counts as unchecked. In 76 adsorptions of molecules on silicon and, less often, its oxide and nitride, mostly weak ones, the mean differences from our values corrected to CCSD(T) were 8% (0.05 eV) for r²SCAN+rVV10, 10% for rev-vdW-DF2, 12% for ωB97M-V, 15% for RPBE-D3 and 17% for HSE06-D3. In 70 random cases, two searches that were at least as thorough as this one differed by over 0.05 eV in five (by up to 1.2 eV, or about 50%), and in a sixth only one of them found a minimum with the molecule whole. So a lower structure is missed in a few per cent or more. In 25 cases, 1.3 to 2 times the area moved the energy by 0.02 eV on average (1%), and 0.19 at most. In 27 cases on nine crystalline faces, a slab half as thick again moved it by 0.01 eV on average (1%) and 0.08 at most, but on rutile TiO₂(110) the thickness moved it by up to 0.3 eV (12%).", "adsorption_energy_eV": {"r²SCAN+rVV10": -0.3, "rev-vdW-DF2": -0.26, "RPBE-D3": -0.12, "HSE06-D3": -0.04, "ωB97M-V": -0.09}, "agreement": "The 5 functionals agree on the sign. They span 0.26 eV, or 87% of r²SCAN+rVV10's value.", "lower_product_from_another_start": {"about": "So in r²SCAN+rVV10 the whole adsorbate is at best metastable. The barrier to this wasn't calculated and may be high, and other products may lie lower.", "binding": "It is split into 2 × F (bonded to the surface's Ti). Within the adsorbate 1 F–F bond opened. Within the slab 1 Ti–O bond opened and 2 Ti–O and 1 O–O bonds formed.", "energy_from_the_same_zero_eV": {"r²SCAN+rVV10": -3.63, "rev-vdW-DF2": -3.28, "RPBE-D3": -2.77, "HSE06-D3": -3.29, "ωB97M-V": -3.4}}, "in_r²SCAN+rVV10": {"geometry": {"about": "A bond here is a distance within 0.4 Å of the sum of two covalent radii, or 0.3 Å with H.", "binding": "1 of its F is bonded to 1 Ti of the surface.", "bonds_to_the_surface": {"adsorbate F to surface Ti (which had bonds to 5 O)": {"ang": [2.35], "bond_index_ICOBI": [0.11]}}, "height_of_its_lowest_F_over_the_outermost_O_ang": 1.25, "its_most_changed_bonds_free_and_adsorbed_ang": {"F–F": [[1.397, 1.44]]}, "largest_move_in_the_slab_but_for_H_ang": {"Ti": 0.04}, "shortest_distance_to_its_periodic_images_ang": 10.17}, "parts_of_the_energy_eV": {"straining_the_slab": 0.02, "straining_the_adsorbate": 0.03, "joining_the_two_in_those_shapes": -0.35}, "rVV10's_term_within_the_whole_eV": -0.11, "bader_charges_e": {"net_on_the_adsorbate's_atoms": -0.09, "at_its_closest_bonds_before_and_after": {"adsorbate F": [0.0, -0.08], "surface Ti (which had bonds to 5 O)": [2.29, 2.31]}}, "dipole_of_the_free_adsorbate_debye": 0.0, "shift_of_the_vacuum_level_on_adsorption_eV": -0.01, "vibrations": {"about": "Harmonic and unscaled. The slab is fixed but for atoms bonded to the adsorbate (unless 6.5 or more times as heavy as their partner), so some modes are partly the slab's. The zero-point change is with all of it fixed. The adsorbed list has only modes with over 12% of their kinetic energy on the adsorbate. Modes against the surface are rough, and those under 100 cm⁻¹ aren't listed.", "free_per_cm": [1048], "adsorbed_per_cm": [783, 219, 150, 103], "change_of_zero_point_energy_on_adsorption_eV": 0.02}, "structure": {"about": "In Å, from the slab's nearest atom, with z along the outward normal.", "cell_ang": [[11.325, 0.0, 0.0], [0.0, 10.247, 0.0], [0.0, 0.0, 30.0]], "adsorbate": ["F 2.38 -0.59 2.86", "F 1.33 -0.41 1.89"], "nearest_atoms_of_the_slab": ["O 0.00 0.00 0.00", "Ti 1.91 0.51 -0.19", "O 1.91 2.13 0.65", "O 1.89 -1.45 -0.80", "O 3.78 0.00 -0.01", "O 0.01 -3.02 0.63", "Ti 0.01 -1.85 -0.78", "O 3.77 -3.01 0.64", "Ti 3.77 -1.84 -0.78", "Ti -1.90 0.50 -0.23"]}}, "orbital_levels_from_the_vacuum_eV": {"about": "A thin slab's edges differ from a thick crystal's, and may be those of either face. An empty level within 1.2 eV of the vacuum is left out.", "r²SCAN+rVV10": {"clean_slab_over_the_whole_zone": {"highest_filled": -7.73, "lowest_empty": -4.96}, "free_adsorbate": {"highest_filled": -9.88, "lowest_empty": -5.14}, "clean_slab_on_the_mesh": {"highest_filled": -7.85, "lowest_empty": -4.96}, "with_the_adsorbate_on_the_mesh": {"highest_filled": -7.84, "lowest_empty": -6.22, "shares_of_those_on_the_adsorbate": [0.0, 0.93]}}, "HSE06": {"clean_slab_over_the_whole_zone": {"highest_filled": -8.46, "lowest_empty": -4.55}, "free_adsorbate": {"highest_filled": -11.32, "lowest_empty": -4.13}, "clean_slab_on_the_mesh": {"highest_filled": -8.58, "lowest_empty": -4.55}, "with_the_adsorbate_on_the_mesh": {"highest_filled": -8.5, "lowest_empty": -5.42, "shares_of_those_on_the_adsorbate": [0.0, 0.94]}}}, "runs_below": "They are those on the slab with its adsorbate, and any that ran out of memory. The references' had like inputs, and are left out with their warnings. The first steps were stopped after six on purpose, which the DFT code can call a failure.", "run_times": ["search for poses with the learned potential PET-MAD-S 1.6.0 and D3 (146 atoms): 1,472 s on 16 vCPUs (AMD EPYC).", "r²SCAN+rVV10 first steps from several poses in the DFT code, 4 runs (146 atoms): 106 to 525 s each on 8 vCPUs (AMD EPYC).", "r²SCAN+rVV10 relaxation, 4 runs (146 atoms): 107 to 283 s each on 8 vCPUs (AMD EPYC, Intel Xeon).", "relaxations with a learned potential, and not DFT (146 atoms): 25 s on one shared H100.", "r²SCAN+rVV10 forces at displaced structures, for vibrations, in the DFT code (146 atoms): 871 s on 8 vCPUs (AMD EPYC).", "r²SCAN+rVV10 single point, 3 runs (146 atoms): 220 to 699 s each on 8 vCPUs (AMD EPYC).", "rev-vdW-DF2 and RPBE single points, 2 runs (146 atoms): 50 to 55 s each on 8 vCPUs (AMD EPYC).", "HSE06 single point, 2 runs (146 atoms): 21 to 27 s each on one H200.", "ωB97M-V single point, 2 runs (146 atoms): 25 to 26 s each on one H200."]}